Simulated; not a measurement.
{"formula": "Cu4TiS4", "space_group": "I-42m", "property": "dielectric response", "method": {"name": "r²SCAN perturbation theory, at 0 K", "program": "dft"}, "notes": ["Our six compounds of Cu had electronic permittivities 15 to 38% too high.", "The indices and the reflectance, at normal incidence, hold well below the gap and above the vibrations, and the polarisability is by Clausius and Mossotti's relation. A single permittivity is a mean over directions, and the single index and the reflectance follow from the mean electronic permittivity. The principal indices are listed lowest first, and the birefringence is their spread.", "Tensors have x along a and y in the plane of a and b, and a Born tensor is that of the atom at its site's listed position, with a row for each direction of the field. An element's sites are numbered in the structure's order.", "The listed frequencies are harmonic, at Γ and transverse, with each degenerate set given once. Stability away from Γ wasn't calculated.", "The static permittivity is for a cell that keeps its shape, so it leaves out any part from a piezoelectric strain.", "The remaining notes are on the crystal's structure and ground state.", "r²SCAN puts Cu's and Ag's filled d levels too high, so such a compound's gap is typically 0.6 to 1.1 eV too narrow, and can close."], "caution": "Some of these results are doubtful; see the notes after them.", "values": {"static_permittivity": 10.1, "electronic_permittivity": 9.14, "ionic_permittivity": 0.92, "refractive_index": 3.02, "principal_refractive_indices": [3.017, 3.027, 3.027], "birefringence": 0.009, "reflectance_below_the_gap": 0.253, "electronic_polarisability_Å3_per_formula_unit": 27.0, "static_permittivity_tensor": [[10.1, 0, 0], [0, 10.1, 0], [0, 0, 10.0]], "electronic_permittivity_tensor": [[9.16, 0, 0], [0, 9.16, 0], [0, 0, 9.1]], "born_charges_e": [{"site": "Cu1", "mean": 0.38, "tensor": [[0.59, 0, 0], [0, 0.02, 0], [0, 0, 0.52]]}, {"site": "Cu2", "mean": 0.65, "tensor": [[0.72, 0.02, 0], [0.02, 0.72, 0], [0, 0, 0.49]]}, {"site": "Ti", "mean": 2.58, "tensor": [[2.54, 0, 0], [0, 2.54, 0], [0, 0, 2.65]]}, {"site": "S", "mean": -1.16, "tensor": [[-1.15, -0.6, -0.63], [-0.6, -1.15, -0.63], [-0.53, -0.53, -1.17]]}], "infrared_active_frequencies_cm-1": [79, 117, 126, 133, 199, 215, 241, 256, 257, 439, 440], "permittivity_that_each_adds": [0.03, 0.01, 0.02, 0.02, 0.05, 0.08, 0.0, 0.05, 0.05, 0.19, 0.42], "other_optical_frequencies_cm-1": [89, 125, 259, 267, 270, 406], "highest_polar_longitudinal_frequency_cm-1": 455}, "structure": {"cell": {"a": 5.414, "c": 10.552}, "sites": [["Cu", "4c", 0, 0.5, 0], ["Cu", "4e", 0, 0, 0.2585], ["Ti", "2a", 0, 0, 0], ["S", "8i", 0.2442, 0.2442, 0.1253]], "relaxed_in": "r²SCAN", "starting_structure": "a calculated one from the Materials Project"}, "ground_state": {"method": "r²SCAN", "program": "dft", "energy_above_hull_meV_per_atom": 0, "magnetic_order": "none"}, "notes_on_the_results": {"notes": ["The k-mesh may be coarse for the vibrations. It wasn't refined further, since a small error in their forces would change the static permittivity by under 4%.", "Of the 0.92 that the ions add to the mean permittivity, 0.42 comes from the vibration at 440 cm⁻¹ (kinetic energy 56% S and 41% Ti), 0.19 from that at 439 cm⁻¹ (60% S and 39% Ti) and 0.08 from that at 215 cm⁻¹ (48% Cu, 28% S and 23% Ti). The polar vibrations' mean frequency, weighted by what each adds and taken over inverse squares, is 295 cm⁻¹. That leaves out those under 126 cm⁻¹, which together add only 0.04.", "The lowest optical vibration's kinetic energy is 86% Cu and 14% S, and the highest one's 56% S and 41% Ti."], "on_the_method": {"known_error": "In our tests against measurements, in r²SCAN, electronic permittivities over 5, in transition metals' compounds, were typically 16% too high (12 crystals), and static ones under 20 in those compounds were 13% off (10, mostly measured at room temperature)."}}, "run_times": {"this_property": ["r²SCAN DFPT Γ-point phonons, permittivity and Born charges with their ground state (9 atoms, 5×5×5 k-mesh, further k-points of its own for the field's response): 2.6 min on 4 vCPUs (Intel Xeon Platinum 8259CL)."]}}